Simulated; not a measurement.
{"material": "an amorphous solid of 100.0% C by atoms, at 3.4 g/cm³", "nominal_atomic_percent": {"C": 100.0}, "how_its_cells_were_made": "Learned potentials (NEPs) cooled 6 melts of about 100 atoms (starting temperature 6000 to 6500 K) at 53 to 230 K/ps, at the stated density. Of several coolings of each, the amorphous one of lowest energy was annealed by the learned potential PET-MAD. The amorphous ones were 6 from NEP89. VASP, in r²SCAN+rVV10 without spin, then relaxed each glass's atoms at 0 K. Springs hindered gas molecules from forming while it was hot. The density is an input. So fast a quench leaves far more dangling bonds than a real film has, and the composition may really crystallise or unmix.", "cell": "Number 1 of 6. One cell's values scatter about the glass's.", "atoms_in_the_cell": {"C": 100}, "structure": {"method": "A learned potential's quench, last relaxed in r²SCAN+rVV10 by our DFT code.", "cubic_cell_side_angstrom": 8.371, "positions_angstrom": {"C": [[1.39, 0.01, 4.82], [3.76, 7.99, 5.35], [5.07, 5.85, 4.25], [1.64, 6.38, 3.61], [2.89, 1.88, 4.33], [3.9, 5.48, 0.9], [4.0, 6.98, 4.2], [2.5, 0.03, 0.98], [6.32, 0.41, 5.3], [4.46, 5.08, 3.17], [4.29, 3.1, 6.89], [3.24, 3.39, 4.75], [6.79, 6.48, 5.62], [5.78, 2.92, 7.53], [5.63, 7.1, 0.26], [4.09, 5.97, 6.34], [6.83, 0.86, 0.52], [8.03, 0.7, 7.85], [0.28, 2.26, 8.2], [6.67, 7.51, 3.32], [5.33, 5.68, 0.51], [2.25, 3.57, 5.85], [5.97, 7.58, 5.95], [4.94, 5.08, 5.56], [5.33, 1.24, 3.07], [2.52, 1.36, 0.3], [2.66, 6.16, 5.85], [0.7, 7.85, 7.87], [2.52, 1.3, 7.2], [7.34, 0.11, 4.24], [2.38, 7.65, 5.81], [6.21, 5.21, 7.76], [2.83, 1.52, 2.83], [0.39, 3.5, 4.1], [4.36, 3.19, 1.85], [6.28, 5.25, 6.26], [2.18, 5.81, 2.32], [3.9, 1.59, 6.69], [1.03, 4.86, 0.43], [4.56, 7.84, 7.83], [6.18, 4.8, 1.47], [0.42, 8.02, 2.11], [6.59, 2.9, 6.07], [0.14, 4.25, 1.51], [3.19, 4.53, 3.79], [3.01, 5.44, 7.14], [0.19, 1.2, 2.27], [2.35, 4.38, 2.56], [4.64, 7.35, 6.42], [0.2, 2.12, 4.55], [1.55, 1.51, 4.95], [5.62, 2.77, 4.92], [1.43, 2.16, 2.16], [3.15, 7.61, 8.24], [7.74, 3.11, 0.73], [5.27, 1.34, 4.67], [5.37, 4.08, 2.52], [7.56, 5.4, 3.64], [6.62, 2.02, 2.89], [1.62, 2.38, 0.65], [1.69, 2.21, 6.29], [0.16, 4.22, 6.45], [2.81, 5.94, 4.41], [1.68, 6.12, 0.95], [7.34, 1.88, 1.55], [7.47, 7.2, 2.07], [0.31, 6.55, 7.1], [3.94, 1.09, 5.2], [5.79, 1.55, 8.1], [4.05, 7.5, 2.78], [0.51, 5.79, 4.48], [2.93, 3.95, 7.21], [0.42, 5.26, 7.5], [6.56, 3.93, 0.16], [7.52, 5.41, 2.08], [4.53, 3.6, 5.48], [1.06, 3.58, 2.66], [2.22, 3.74, 0.23], [7.83, 2.1, 5.92], [8.27, 6.7, 5.67], [0.42, 2.75, 6.83], [4.79, 0.87, 7.62], [2.91, 6.17, 0.05], [6.48, 6.29, 4.13], [3.26, 4.06, 1.3], [1.01, 4.36, 5.21], [7.17, 4.2, 5.78], [6.36, 7.93, 1.19], [1.53, 7.83, 3.32], [6.25, 3.32, 3.58], [1.18, 7.58, 0.9], [4.17, 1.99, 2.4], [0.01, 8.11, 5.28], [7.38, 4.09, 4.2], [5.46, 8.17, 2.58], [2.79, 0.02, 2.51], [7.67, 0.71, 6.31], [2.15, 8.2, 7.16], [7.8, 1.34, 3.57], [3.76, 6.1, 2.23]]}}, "density": {"method": "It's an input.", "g_per_cm3": 3.4}, "pressure": {"method": "The static pressure at that density, in r²SCAN+rVV10 by our DFT code.", "known_error": "It was within 1.5 GPa of VASP's in 19 films. It depends on the quench, and isn't a prediction of a deposited film's stress.", "caution": "Some of these results are doubtful; see the notes after them.", "gpa": 16.6, "notes_on_the_results": {"caution": ["At this density the quenched network is strongly compressed, so the values below aren't those of a film that is free of stress."]}}, "thermal_conductivity": {"method": "Calculated by the harmonic theory of Allen and Feldman, in r²SCAN+rVV10 without spin, by our plane-wave PAW DFT code. That relaxed the cell's atoms again at its volume, to 0.003 eV/Å, and found its force constants by perturbation theory, at 500 eV and the k-point (¼, ¼, ¼). They were interpolated to 4×4×4 wavevectors. The long-ranged forces of the Born charges are left out in this cell, where the filled and empty levels at that k-point, which may be a defect's, lie within 0.5 eV, and the levels there are smeared by 0.05 eV. A mode's diffusivity sums its couplings to the others by the heat flux, and we gave that sum's delta function a Gaussian's standard deviation of 3.3 meV, which is four spacings of the lower half of the modes. The modes have Bose–Einstein statistics, and the structure is frozen at every temperature. Anharmonicity, the long free paths of sound waves, any electrons' heat and a film's interfaces are left out.", "known_error": "It failed its check, and can read far too low. For 17 films of silicon nitride, silicon and carbon at room temperature, it gave a median 0.7 of the measured value, and 0.4 to 1.0 for eight in ten. It told them apart no better than one constant does. Hydrogenated silicon came out at a third of the measured value, and a bulk diamond-like carbon at under a tenth. Three carbon films read 0.8 to 1.5 at room temperature, and 0.4 to 0.9 at 100 K.", "cautions": ["Some of these results are doubtful; see the notes after them."], "at_300_k_w_per_m_k": 2.66, "along_x_y_and_z_at_300_k_w_per_m_k": [2.54, 2.88, 2.56], "by_temperature_w_per_m_k": {"100 K": 0.451, "150 K": 0.978, "200 K": 1.57, "250 K": 2.15, "300 K": 2.66, "400 K": 3.47, "500 K": 4.03, "600 K": 4.4}, "notes_on_the_results": {"cautions": ["In this cell, halving or doubling the Gaussian changes the value at 300 K by 20%.", "In this cell, halving or doubling the Gaussian changes the value at 100 K by 57%."]}}, "run_times": ["r²SCAN+rVV10 relaxation, perturbation theory and Allen–Feldman sums in our DFT code (100 atoms): 261 s on 16 vCPUs (AMD EPYC)."]}